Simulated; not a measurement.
{"formula": "CuInTeS", "space_group": "I2_12_12_1", "property": "electronic permittivity and Born charges", "method": {"name": "HSE06 perturbation theory, with the ions held, on the structure from r²SCAN+rVV10", "program": "dft", "known_error": "In our tests of HSE06 on 19 crystals without moments, the electronic permittivity was typically 2% from the measured one, and at worst 35% too low."}, "notes": ["The structure's stability wasn't tested in HSE06.", "The remaining notes are on the crystal's structure and ground state.", "The ground state's two gaps alone don't show whether spin–orbit coupling has inverted the bands.", "r²SCAN+rVV10 puts Cu's and Ag's filled d levels too high, so such a compound's gap is typically 0.6 to 1.1 eV too narrow, and can close."], "caution": "Some of these results are doubtful; see the notes after them.", "structure": {"cell": {"a": 5.834, "b": 5.889, "c": 11.711}, "sites": [["Cu", "4c", 0, 0.25, 0.1512], ["In", "4c", 0, 0.25, 0.6344], ["Te", "4b", 0.25, 0.4557, 0], ["S", "4a", 0.2295, 0, 0.25]], "relaxed_in": "r²SCAN+rVV10", "starting_structure": "a calculated one, made by putting other elements into a structure from the Materials Project or the Crystallography Open Database and relaxing it with the learned potential PET-OMat"}, "values": {"electronic_permittivity": null, "refractive_index": null, "principal_refractive_indices": null, "birefringence": null, "reflectance_below_the_gap": null, "electronic_polarisability_Å3_per_formula_unit": null, "electronic_permittivity_tensor": null, "born_charges_e": null}, "ground_state": {"method": "r²SCAN+rVV10", "program": "dft", "energy_above_hull_meV_per_atom": 47, "magnetic_order": "none"}, "notes_on_the_results": {"notes": ["The numbers that follow are only as calculated, and are too unsure to count as results. The response to a field didn't converge with the k-points of our usual mesh, and no finer one was run.", "Electronic permittivity ε∞, with the ions held: 7.99 along a, 8.08 along b and 7.60 along c, with a mean of 7.89. Well below the gap and above the vibrations, the mean gives a refractive index of 2.809, and the birefringence is 0.087.", "Born charges in e, as means over directions: Cu +0.90, In +2.87, Te −1.55 (principal values −2.25, −1.34 and −1.07), S −2.22 (principal values −2.89, −2.08 and −1.70).", "Where the gap without exact exchange is narrow or closed, as it is here, HSE06's electronic permittivity can be far off.", "Spin–orbit coupling may invert the bands, and these values, which leave it out, could then be far off."]}, "run_times": {"this_property": ["HSE06 single point (8 atoms, 36 k-points): 16 s on 16 vCPUs (AMD EPYC).", "HSE06 DFPT permittivity and Born charges with their ground state (8 atoms, 36 k-points): 20 min on 16 vCPUs (AMD EPYC).", "Together these used 5.4 vCPU-hours."]}}